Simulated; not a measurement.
{"formula": "BaZn2V2O8", "space_group": "P-3", "property": "band gap", "method": {"name": "HSE06, without phonons or spin–orbit coupling, but for the values that name the coupling", "program": "dft"}, "notes": ["HSE06's band edges were sought on its k-mesh, at points where the ground state's bands lie at or near their edges, and where its own levels pointed to a narrower gap. So a place that symmetry doesn't fix is usually taken from those bands, and is only rough.", "Coordinates of k are in the reciprocal axes of the conventional cell."], "values": {"band_gap_eV": 5.32, "gap_type": "indirect", "valence_top_at": "A", "conduction_bottom_at": "L", "least_direct_gap_eV": 5.42, "least_direct_gap_at": "near k = (0.44, −0.03, 0.28)", "band_gap_with_spin_orbit_eV": 5.32}, "structure": {"cell": {"a": 5.553, "c": 8.146}, "sites": [["Ba", "1a", 0, 0, 0], ["Zn", "2d", "1/3", "2/3", 0.2915], ["V", "2d", "1/3", "2/3", 0.7284], ["O", "2d", "1/3", "2/3", 0.524], ["O", "6g", 0.0187, 0.4066, 0.8026]], "relaxed_in": "r²SCAN", "starting_structure": "a calculated one, made by putting other elements into a structure from the Materials Project or the Crystallography Open Database and relaxing it with the learned potential PET-OMat"}, "ground_state": {"method": "r²SCAN", "program": "dft", "energy_above_hull_meV_per_atom": 1, "band_gap_eV": 4.03, "magnetic_order": "none"}, "notes_on_the_results": {"notes": ["Spin–orbit coupling doesn't change the gap in r²SCAN on this structure, and so is taken not to change HSE06's."], "on_the_method": {"known_error": "In our tests on 35 oxides of early transition metals to which it gave over 4 eV, HSE06's gap was always wider than the measured one, mostly an edge of absorption, by 1.0 eV on average."}}, "run_times": {"this_property": ["HSE06 single point with band energies (13 atoms, 24 k-points, bands at 1 k-point): 12 s on 16 vCPUs (AMD EPYC).", "r²SCAN+SOC single point with band energies (13 atoms, 48 k-points, with a search for the band edges over many further k-points): 10 s on 16 vCPUs (AMD EPYC).", "Together these used 5.9 vCPU-minutes.", "Of these, the runs added for a study of the band edges with spin–orbit coupling (methods run: r²SCAN+SOC) used 2.7 vCPU-minutes.", "A calculation may also rest on runs that weren't added for it."]}}